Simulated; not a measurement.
{"formula": "CaYAsSe", "space_group": "R3m", "property": "second-order optical susceptibility", "method": {"name": "r²SCAN perturbation theory to third order, for the electrons at low frequency with the ions held, on the structure from r²SCAN+rVV10", "program": "The DFT code, with our own scripts for the figures over directions", "known_error": "In our tests on CdTe, ZnGeP₂, GaAs and ZnO, whose gaps in r²SCAN are under 1.5 eV, the largest entries were 1.2, 1.2, 1.35 and 3.2 times those measured with infrared light (ZnO's by Zu et al., arXiv:2304.14532), and a smaller entry was far rougher."}, "notes": ["The response has local fields but no excitons, and keeps r²SCAN's own gap, which is about 0.8 eV on its k-mesh, though a mesh can miss the band edges.", "d is half of χ⁽²⁾, in Voigt's notation with x along a and z along c. Symmetry, and Kleinman's at low frequency, gives the entries that aren't listed, and all change sign in the inverted crystal.", "A powder's d is Kurtz and Perry's root mean square over orientations, which ignores phase matching. The largest d is a size, without its sign."], "caution": "The crystal's structure or ground state is in some doubt; see the notes after the results.", "values": {"powder_d_pm_per_V": 18.4, "largest_d_with_pump_and_harmonic_polarised_alike_pm_per_V": 27.7, "light_polarised_for_that_d": "at θ = 74° from z and φ = 30° from x", "d_pm_per_V": {"d22": 23.9, "d31": -8.51, "d33": 1.27}, "refractive_indices_for_light_polarised": {"across c": 2.944, "along c": 2.738}, "miller_ratio_pm_per_V": 0.048}, "structure": {"cell": {"a": 4.145, "c": 20.466}, "sites": [["Ca", "3a", 0, 0, 0], ["Y", "3a", 0, 0, 0.4921], ["As", "3a", 0, 0, 0.7506], ["Se", "3a", 0, 0, 0.2446]], "relaxed_in": "r²SCAN+rVV10", "starting_structure": "a calculated one from the Alexandria database"}, "ground_state": {"method": "r²SCAN+rVV10", "program": "dft", "energy_above_hull_meV_per_atom": 79, "magnetic_order": "none"}, "notes_on_the_results": {"notes": ["Miller's ratio is the powder's d over the cube of the mean linear susceptibility. The run bounds its own numerical error at 0.07 pm/V in an entry of d.", "The remaining notes are on the crystal's structure and ground state.", "At its size, the gap in r²SCAN+rVV10 is typically 20 to 40% too narrow, by our tests, and can be under half the real one."]}, "run_times": {"this_property": ["r²SCAN DFPT Raman tensors and χ⁽²⁾ with their ground state (4 atoms, 6×6×6 k-mesh, 10×10×10 k-mesh for the density and further k-points of its own for the field's response): 2.0 min on 16 vCPUs (Intel Xeon)."]}}